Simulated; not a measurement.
{"material": "amorphous AlN", "defect": "interstitial K", "method": "These results are calculated by density functional theory, in the hybrid HSE06 unless a key names another functional. The film is modelled by 6 periodic cells, with no surface, which were chosen from 12 for a low energy and a wide gap. First the learned potential PET-MAD-S 1.6 quenched them from the melt at about 100 K/ps, with springs to keep hot anions from pairing. r²SCAN then aged each by keeping whichever of over 100 local disturbances lowered it, and r²SCAN+rVV10 relaxed it to zero stress. Plain r²SCAN then relaxed its atoms once more. Each site is a random hollow of a cell. The film only relaxes about the defect, and isn't melted or annealed with it, so an impurity that was there during growth may be bonded otherwise. The search can move the defect by a bond or more, and to another place at each charge. Our plane-wave PAW DFT code relaxed each charge at fixed volume and spin, first in r²SCAN (500 eV) from distorted starts and from the neighbouring charges' structures, and then in HSE06 (450 eV) from the best of those, at the k-point (¼, ¼, ¼), with Γ too for the band edges. Spin–orbit coupling and zero-point motion are left out. Charged cells have Kumagai and Oba's correction, and vertical levels that of Gake et al., both in our own code, with the film's dielectric constants from perturbation theory in r²SCAN, at Γ in one to three of its cells. A carrier that is trapped away from the defect gets a point charge of its own, even in a neutral cell. With a distant carrier the correction is rough, and can be off by more than the error stated below.", "known_error": "In our tests, mostly on vacancies, H and main-group guests in oxides and nitrides, a site's thermodynamic level in HSE06 moved by 0.05 eV in VASP at the same structures (root mean square), by 0.2 in a cell four times as large, and by 0.2 with 60% more starts, which moved a mean of six sites by 0.1. Most hardly moved, and a few by 1 eV or more. Those starts moved HSE06's vertical levels by 0.4 eV, and formation energies in both HSE06 and r²SCAN by 0.2, apart from two sites in Si₃N₄. Where we compared them, HSE06's gaps of such cells lay from about 1.5 eV under measured ones (SiO₂ and AlN) to about 1 over (Nb₂O₅), so whether a level near an edge is in a real film's gap isn't settled.", "check_against_measurements": "We found no measured level of an identified defect in an amorphous nitride. In HSE06, eleven vertical levels in amorphous oxides were 0.9 eV from measured absorption, photoemission and detrapping energies (root mean square), which misses our bar of 0.6, though an absorption also has the attraction that these leave out. The error in a change was 1.2 eV, against 2.1 for predicting none. HSE06's thermodynamic levels in two silicate glasses failed against redox potentials in melts: under 80% of pairs were in order, and changes were worse than predicting none. A melt compensates each charge and these cells don't, and the errors follow the defect's charge, by about 1 eV for each unit.", "definitions": "A level is the Fermi level at which two relaxed charges are equal in energy, whatever barrier lies between them. A vertical level keeps the atoms of its first charge, and has no attraction between electron and hole. Each method's edges are its own highest filled and lowest empty levels of the same cell with nothing added. They can be tail states, and they and the film's own traps can lie on the miscoordinated atoms that a fast quench leaves. U is the level at which a charge gains an electron less that at which it loses one. It is given only at sites where every carrier is on or beside the defect, and the spin on the K changes in both steps with no bond between anions made or broken, so its mean needn't be the difference of the mean levels. A carrier counts as spread if under about half of it lies in a sphere of 15 atoms' volume. So small a cell can't hold a shallow, hydrogen-like state. A state with no unpaired electron is spin-restricted. Each method has its own state of each charge, which is the lowest that it found, except that one with a spread carrier has to be 0.7 eV lower to count, and one with a carrier trapped elsewhere 0.5 eV. Charges that weren't tried can be lower, as the film itself can trap further carriers. A bond is any contact within 0.45 Å of the covalent radii's sum that no third atom bridges at over 80°. But two cations, or two anions, that have two N or O neighbours in common count as bonded only if they share a filled orbital near the gap. Formation energies have the Fermi level at the method's own valence edge, and exchange atoms with bcc K. They leave out what the glass itself gained, where undoing the defect shows a gain. If the K held all the change, its formal valence would be the charge. An atom's spin or share is that in its Voronoi cell. Where a state lists contacts between the film's cations, two that have an N or O neighbour in common appear only if they share a filled orbital near the gap. A real bond can be missing from that list.", "charges_tried": ["+1", "0"], "site": "2 of 6", "place_angstrom": [3.56, 3.51, 9.35], "the_host_cells_atoms_by_number_of_bonds_in_r2scan": {"Al": {"4": 53, "5": 1}, "N": {"3": 3, "4": 47, "5": 4}}, "structure_before_relaxing_made_from_the_r2scan_host": {"lattice_angstrom": [[10.742, 0.172, 0.075], [0.171, 10.471, 0.019], [0.075, 0.019, 10.5]], "positions_angstrom": {"Al1": [9.69, 9.72, 7.01], "Al2": [7.96, 9.55, 8.85], "Al3": [1.44, 8.72, 1.85], "Al4": [10.16, 3.33, 4.6], "Al5": [1.28, 1.57, 2.38], "Al6": [2.78, 4.2, 3.59], "Al7": [6.83, 9.28, 5.99], "Al8": [10.4, 0.65, 5.07], "Al9": [3.72, 4.51, 6.25], "Al10": [6.94, 7.58, 0.32], "Al11": [4.84, 2.05, 5.24], "Al12": [8.0, 5.12, 9.97], "Al13": [9.15, 7.67, 5.15], "Al14": [3.3, 7.26, 6.69], "Al15": [6.4, 3.87, 7.47], "Al16": [8.23, 5.8, 2.76], "Al17": [6.17, 9.57, 2.76], "Al18": [10.28, 2.61, 10.4], "Al19": [5.05, 0.64, 0.09], "Al20": [1.23, 2.84, 7.43], "Al21": [0.98, 8.17, 5.29], "Al22": [10.29, 7.04, 7.98], "Al23": [7.89, 0.33, 0.85], "Al24": [9.66, 4.16, 7.92], "Al25": [7.35, 6.65, 7.87], "Al26": [6.03, 6.6, 5.17], "Al27": [0.75, 3.98, 2.06], "Al28": [9.0, 8.18, 1.91], "Al29": [2.38, 1.64, 5.2], "Al30": [8.74, 3.0, 1.98], "Al31": [2.7, 0.1, 10.37], "Al32": [10.61, 9.78, 9.91], "Al33": [7.98, 2.14, 9.49], "Al34": [5.94, 2.25, 2.35], "Al35": [1.61, 10.34, 7.5], "Al36": [5.25, 5.43, 2.08], "Al37": [3.67, 3.27, 0.72], "Al38": [10.5, 6.81, 0.25], "Al39": [5.08, 8.67, 8.66], "Al40": [6.81, 4.18, 4.36], "Al41": [0.39, 6.34, 3.15], "Al42": [6.09, 0.75, 7.74], "Al43": [3.8, 10.45, 2.84], "Al44": [4.26, 8.19, 0.99], "Al45": [1.86, 4.78, 9.13], "Al46": [0.87, 5.23, 5.67], "Al47": [8.82, 1.64, 6.78], "Al48": [7.56, 1.15, 4.05], "Al49": [3.49, 7.35, 3.75], "Al50": [4.03, 9.53, 5.79], "Al51": [2.53, 5.95, 1.22], "Al52": [3.65, 2.29, 8.17], "Al53": [4.74, 5.85, 9.6], "Al54": [2.29, 7.85, 9.4], "N55": [0.79, 4.61, 3.87], "N56": [3.53, 5.72, 2.81], "N57": [0.39, 3.41, 9.02], "N58": [9.34, 7.14, 3.39], "N59": [7.48, 7.48, 6.11], "N60": [5.32, 9.75, 7.14], "N61": [4.55, 7.74, 5.32], "N62": [1.57, 7.81, 3.53], "N63": [0.93, 6.51, 9.1], "N64": [2.83, 3.93, 7.79], "N65": [2.39, 3.09, 2.1], "N66": [3.68, 1.76, 9.99], "N67": [10.7, 3.88, 6.39], "N68": [8.13, 2.98, 7.82], "N69": [7.93, 10.48, 7.16], "N70": [1.64, 9.71, 9.27], "N71": [3.88, 7.24, 8.48], "N72": [10.51, 8.65, 0.97], "N73": [5.34, 3.69, 1.46], "N74": [2.52, 7.71, 0.72], "N75": [2.37, 1.4, 7.1], "N76": [3.26, 4.91, 10.36], "N77": [5.11, 0.66, 1.93], "N78": [10.51, 0.79, 7.04], "N79": [9.68, 8.77, 8.57], "N80": [5.3, 2.29, 7.2], "N81": [2.29, 8.91, 6.43], "N82": [6.5, 5.85, 3.45], "N83": [7.02, 9.94, 4.32], "N84": [5.84, 4.86, 5.97], "N85": [10.11, 9.33, 5.25], "N86": [6.37, 5.2, 8.84], "N87": [0.86, 1.57, 4.19], "N88": [4.47, 8.69, 2.73], "N89": [8.46, 3.47, 0.13], "N90": [6.22, 2.47, 4.19], "N91": [2.58, 5.88, 5.79], "N92": [8.96, 5.8, 8.41], "N93": [6.87, 8.1, 9.02], "N94": [9.37, 0.86, 10.11], "N95": [3.4, 3.2, 4.99], "N96": [10.62, 6.93, 6.13], "N97": [10.56, 2.64, 1.69], "N98": [3.75, 0.51, 4.64], "N99": [8.46, 6.46, 0.81], "N100": [8.97, 1.82, 4.99], "N101": [5.36, 6.72, 0.66], "N102": [0.66, 5.66, 1.41], "N103": [6.74, 0.72, 9.64], "N104": [7.73, 1.5, 2.19], "N105": [7.48, 9.09, 1.38], "N106": [2.2, 10.48, 1.74], "N107": [8.65, 4.13, 3.47], "N108": [4.48, 9.54, 10.19], "K109": [3.56, 3.51, 9.35]}}, "gap_in_hse06_ev": 3.49, "gap_in_r2scan_ev": 2.74, "levels": [{"charges": "+1/0", "above_valence_edge_in_hse06_ev": 3.08, "below_conduction_edge_in_hse06_ev": 0.41, "above_valence_edge_in_r2scan_ev": 2.43, "notes_on_hse06": ["Here a carrier lies mainly on the film's atoms beyond the defect's first neighbours at charge 0, in a trap that the film has anyway or that the defect made."]}], "states_in_hse06": [{"charge": "+1", "unpaired_electrons": 0, "lowest_of_the_charges_tried_at_fermi_levels": "below 3.08 eV", "formation_energy_in_r2scan_ev": 0.79, "correction_included_in_hse06_ev": 0.41, "bonds_of_the_added_K": "N at 2.38, N at 2.43, N at 2.65, N at 2.69, N at 2.70, N at 2.92 Å", "unpaired_electrons_tried_in_either_method": [0], "starts": {"HSE06": 1, "r²SCAN": 7}, "largest_force_ev_per_angstrom": 0.013, "relaxed_positions_of_atoms_that_moved_over_0.15_angstrom": {"Al33": [8.18, 2.02, 9.39], "Al37": [3.54, 3.25, 0.84], "N73": [5.18, 3.66, 1.7], "K109": [5.9, 3.21, 9.95]}}, {"charge": "0", "unpaired_electrons": 1, "carriers": "some trapped elsewhere in the film", "lowest_of_the_charges_tried_at_fermi_levels": "above 3.08 eV", "formation_energy_in_r2scan_ev": 3.22, "bonds_of_the_added_K": "N at 2.38, N at 2.41, N at 2.62, N at 2.67, N at 2.73, N at 2.93 Å", "shortest_new_or_shortened_unbridged_contacts_between_the_films_cations": ["Al2–Al23 at 2.64 Å"], "atoms_with_most_spin": [{"atom": "Al2", "spin": 0.3, "from_the_added_atom_angstrom": 4.8, "bonds": "N at 1.84, N at 1.91, N at 1.99, N at 2.26, Al at 2.64 Å"}, {"atom": "Al23", "spin": 0.17, "from_the_added_atom_angstrom": 3.9, "bonds": "N at 1.86, N at 1.93, N at 2.07, N at 2.11, Al at 2.64 Å"}], "other_minima": [{"uncorrected_energy_over_this_in_hse06_ev": 0.18, "unpaired_electrons": 1}], "unpaired_electrons_tried_in_either_method": [1], "starts": {"HSE06": 3, "r²SCAN": 12}, "largest_force_ev_per_angstrom": 0.019, "relaxed_positions_of_atoms_that_moved_over_0.15_angstrom": {"Al2": [8.06, 9.48, 8.94], "Al12": [8.13, 5.2, 9.92], "Al33": [8.17, 2.05, 9.42], "Al37": [3.54, 3.25, 0.84], "N73": [5.18, 3.66, 1.7], "N94": [9.52, 0.97, 10.09], "N105": [7.4, 9.03, 1.51], "K109": [5.88, 3.26, 9.94]}}]}